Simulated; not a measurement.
{"property": "adsorption energy", "adsorbate": "Ru(EtCp)2", "adsorbate_name": "bis(ethylcyclopentadienyl)ruthenium", "adsorbate_formula": "C14H18Ru", "surface": "bare Al(111)", "series": ["Adsorption of compounds of Ru on bare Al(111), changing the ligands", "Adsorption of Ru(EtCp)2 on the close-packed faces of bare metals, changing the metal"], "definition": "The energy of the slab with one adsorbate, less those of the relaxed clean slab and the free adsorbate, so that a negative one means binding. It has no zero-point, thermal or spin–orbit term.", "method": "Plane-wave PAW DFT, with a dipole correction and Gaussian smearing of 0.2 eV, extrapolated to none. r²SCAN+rVV10 relaxed the slabs at a cutoff of 570 eV with a shifted 2×2 mesh, and their energies are single points with a Γ-centred 3×3 mesh. rev-vdW-DF2 and vdW-DF2 each relaxed the lowest structure and its references again, with no search of its own (so a looser form may be lower in it) and with the slab scaled to its own lattice, at 510 eV (570 for vdW-DF2). The free adsorbate is in a box, at Γ with 0.01 eV of smearing, relaxed from a conformer that the learned potential OrbMol chose. The DFT code's cutoffs are the middle of a smooth edge, and its single points have its search for lower electronic states. The slab's runs have no spin, and that with the adsorbate was tested for a magnetic state.", "slab": "The slab was cut from the bulk crystal, with 4 atomic layers. The lowest 2 are held at the bulk's places. Its cell has 64 Al, and one adsorbate on one side, which is 0.91 per nm².", "search": "The learned potential PET-MAD with D3 and another learned potential proposed poses from 240 starts and 48 further moves. DFT took a few steps in 14 trials, and went on to relax 4. The search was for the whole molecule, and didn't look for its reactions, whose products may lie much lower. A further search with PET-MAD, from 80 more starts, let the molecule's ligands slip on its metal, and DFT's trials include its best whole poses. Starts were put in contact, so a barrier may lie between the gas and a structure here.", "known_errors": "Against 16 measured energies of NH₃ and small organic molecules on Cu, Ag, Au and Pt, r²SCAN+rVV10 failed our check. It missed them by 0.22 eV on average (31% of their mean), always binding too strongly, and changes between like cases by 0.22 eV (42%). The other methods' errors in the energies were 11% in rev-vdW-DF2, 34% in vdW-DF2 and 55% in RPBE (4 cases). None of those adsorbates had Ru. Against the RPA on its own structures, on Cu, Ru, Mo and TiN, r²SCAN+rVV10 bound molecules more strongly by 0.42 eV on average (44%, in 38 cases), and atoms and radicals by 0.45 eV (12%, in 17). rev-vdW-DF2 did so by 21% and 13%. In 70 random cases, two searches that were at least as thorough as this one differed by over 0.05 eV in five (by up to 1.2 eV, or about 50%), and in a sixth only one of them found a minimum with the molecule whole. So a lower structure is missed in a few per cent or more. In 25 cases, 1.3 to 2 times the area moved the energy by 0.02 eV on average (1%), and 0.19 at most. On ten metallic faces two more held layers moved CO's and O's energies by 0.06 eV on average (2%), and by 0.13 at most.", "adsorption_energy_eV": {"r²SCAN+rVV10": -0.72, "rev-vdW-DF2": -0.73, "vdW-DF2": -0.69}, "agreement": "The 3 functionals agree on the sign. They span 0.04 eV, or 6% of r²SCAN+rVV10's value.", "log10_of_the_desorption_rate_per_s": {"about": "Only an estimate, which takes the binding energy for the barrier. Its prefactor of 1e16 per second is assumed, and could be off by two or three powers of ten. Each 0.1 eV of error in the energy is about another, and r²SCAN+rVV10 mostly binds too strongly, so the true rate is probably higher, and may lie outside the range. A reaction may come first.", "150 °C": {"r²SCAN+rVV10": 7, "range_over_the_functionals": [7, 8]}, "300 °C": {"r²SCAN+rVV10": 10, "range_over_the_functionals": [10, 10]}}, "in_r²SCAN+rVV10": {"geometry": {"about": "A bond here is a distance within 0.4 Å of the sum of two covalent radii, or 0.3 Å with H.", "binding": "No atom of it is within bonding distance of the surface, and it has no ordinary hydrogen bond.", "pair_that_comes_nearest_to_a_bond_ang": {"adsorbate H to surface Al": 2.93}, "height_of_its_lowest_C_over_the_outermost_Al_ang": 3.61, "largest_move_in_the_slab_but_for_H_ang": {"Al": 0.05}, "shortest_distance_to_its_periodic_images_ang": 2.7}, "parts_of_the_energy_eV": {"straining_the_slab": 0.0, "straining_the_adsorbate": 0.01, "between_its_periodic_images_without_the_slab": -0.04, "joining_the_two_in_those_shapes": -0.69}, "rVV10's_term_within_the_whole_eV": -0.52, "bader_charges_e": {"warning": "Some basins in these runs were ill defined or lay off the nuclei, so these charges are less sure than usual.", "net_on_the_adsorbate's_atoms": -0.09}, "dipole_of_the_free_adsorbate_debye": 0.55, "work_function_clean_and_covered_eV": [4.17, 3.81], "other_relaxed_structures": [{"binding": "No atom of it is within bonding distance of the surface, and it has no ordinary hydrogen bond.", "energy_from_the_same_zero_eV": -0.69}], "structure": {"about": "In Å, from the slab's nearest atom, with z along the outward normal.", "cell_ang": [[11.281, 0.0, 0.0], [-5.641, 9.77, 0.0], [0.0, 0.0, 31.0]], "adsorbate": ["Ru -2.22 0.78 4.69", "C -4.13 1.05 3.65", "C -4.38 0.47 4.94", "C -5.07 -0.83 5.21", "C -4.89 -1.87 4.11", "C -3.91 1.40 5.92", "C -3.38 2.55 5.24", "C -3.51 2.33 3.84", "H -4.37 0.60 2.70", "H -4.71 -1.22 6.16", "H -6.14 -0.63 5.35", "H -5.31 -1.52 3.16", "H -5.40 -2.80 4.36", "H -3.84 -2.08 3.94", "H -3.95 1.26 6.99", "H -2.95 3.42 5.71", "H -3.21 3.01 3.06", "C -0.30 0.53 3.69", "C -0.08 1.09 4.98", "C 0.61 2.38 5.30", "C 0.45 3.45 4.22", "C -0.57 0.14 5.94", "C -1.08 -0.99 5.23", "C -0.92 -0.74 3.84", "H -0.04 1.01 2.75", "H 0.24 2.76 6.25", "H 1.68 2.18 5.44", "H -0.61 3.66 4.04", "H 0.88 3.12 3.27", "H 0.95 4.37 4.50", "H -0.54 0.26 7.01", "H -1.52 -1.88 5.67", "H -1.21 -1.41 3.03"], "nearest_atoms_of_the_slab": ["Al 0.00 0.00 0.00", "Al -5.65 0.00 0.01", "Al -2.82 0.01 0.04", "Al -1.41 -2.44 0.03", "Al -4.24 2.45 0.01", "Al 1.41 2.45 0.03", "Al -1.41 2.45 0.04", "Al -4.23 -2.44 0.04", "Al -2.82 4.89 0.05", "Al -7.05 -2.44 0.05", "Al 0.00 4.89 0.05"]}}, "as_the_other_functionals_relaxed_it": {"rev-vdW-DF2": {"lattice_longer_by_percent": 1.3, "distance_from_its_H_to_Al_ang": 2.98}, "vdW-DF2": {"lattice_longer_by_percent": 2.6, "distance_from_its_H_to_Al_ang": 3.02}}, "orbital_levels_from_the_vacuum_eV": {"about": "An empty level within 1.2 eV of the vacuum is left out.", "r²SCAN+rVV10": {"free_adsorbate": {"highest_filled": -4.68}}}, "runs_below": "They are those on the slab with its adsorbate, and any that ran out of memory. The references' had like inputs, and are left out with their warnings. The first steps were stopped after six on purpose, which the DFT code can call a failure.", "run_times": ["run in the DFT code that needed more memory: 72 s on 8 vCPUs (AMD EPYC).", "relaxations with a learned potential, and not DFT (97 atoms): 39 s on one shared H100.", "search for poses with the learned potential PET-MAD-S 1.6.0 and D3, 2 runs (97 atoms): 1,502 to 1,548 s each on 16 vCPUs (AMD EPYC).", "r²SCAN+rVV10 first steps from several poses in the DFT code, 4 runs (97 atoms): 160 to 943 s each on 8 vCPUs (AMD EPYC, Intel Xeon).", "r²SCAN+rVV10 relaxation, 4 runs (97 atoms): 54 to 275 s each on 8 vCPUs (AMD EPYC, Intel Xeon).", "r²SCAN+rVV10 single point, 3 runs (97 atoms): 317 to 1,020 s each on 8 vCPUs (Intel Xeon).", "rev-vdW-DF2 relaxation (97 atoms): 93 s on 8 vCPUs (AMD EPYC).", "rev-vdW-DF2 single point (97 atoms): 51 s on 8 vCPUs (AMD EPYC).", "vdW-DF2 relaxation (97 atoms): 247 s on 8 vCPUs (Intel Xeon).", "vdW-DF2 single point (97 atoms): 175 s on 8 vCPUs (Intel Xeon)."]}